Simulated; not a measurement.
{"formula": "CeCdV2O8", "space_group": "I-4m2", "property": "spin–orbit splittings at the band edges", "method": {"name": "r²SCAN with spin–orbit coupling", "program": "dft", "known_error": "In our tests on 11 semiconductors with no atom heavier than tellurium, r²SCAN's split-off energies were typically 5% under the measured ones (in Carrier and Wei, arXiv:cond-mat/0403409), while its gaps are usually too narrow, and its spin splittings have had only one test against measurement (Sakano et al., arXiv:1205.3005)."}, "notes": ["The bands, and so the gap, were made self-consistent with spin–orbit coupling, with no atom moved.", "Coordinates of k are in the reciprocal axes of the conventional cell.", "The remaining notes are on the crystal's structure and ground state.", "The gap in r²SCAN is typically 20 to 30% too narrow, by our tests."], "values": {"r²SCAN_gap_without_the_coupling_eV": 1.97, "r²SCAN_gap_with_the_coupling_eV": 1.85, "valence_top_at": "Γ", "conduction_bottom_at": "near k = (0.17, 0.12, 0.46)", "valence_spin_splitting_meV": 0, "valence_spin_splitting_coefficient_α_eV_Å": "under 0.05", "conduction_spin_splitting_meV": 19}, "structure": {"cell": {"a": 7.124, "c": 6.382}, "sites": [["Ce", "2a", 0, 0, 0], ["Cd", "2c", 0, 0.5, 0.25], ["V", "2b", 0, 0, 0.5], ["V", "2d", 0, 0.5, 0.75], ["O", "8i", 0.1823, 0, 0.6748], ["O", "8i", 0.3103, 0, 0.0869]], "relaxed_in": "r²SCAN", "starting_structure": "a calculated one, made by putting other elements into a structure from the Materials Project or the Crystallography Open Database and relaxing it with the learned potential PET-OMat"}, "ground_state": {"method": "r²SCAN", "program": "dft", "energy_above_hull_meV_per_atom": 0, "magnetic_order": "none"}, "notes_on_the_results": {"notes": ["Without the coupling, the valence edge at Γ has three levels within 107 meV. With it, the second pair of levels there lies 103 meV lower than the first, and the third 110 meV lower. The closest fit to one threefold level has a split-off energy of 10.0 meV. That doesn't count as a value, since unrelated levels can fit so small an energy by chance.", "Without the coupling, the conduction edge at the zone-boundary point k = (0.5, 0.5, 0.5) has three levels within 118 meV. With it, the second pair of levels there lies 58 meV higher than the first, and the third 147 meV higher. The closest fit to one threefold level has a split-off energy of 127 meV, with the reverse of the coupling's sign in p orbitals. That doesn't count as a value, since they may be unrelated f levels of Ce.", "Spins at the valence edge: the band's two branches lie within 1 meV of each other. Near Γ they have no splitting that is linear in k, or one with a coefficient under 0.05 eV Å. The fit gives about 0.012, which is too small to be resolved here.", "Spins at the conduction edge: the band's two branches lie 19 meV apart. The edge is a valley away from the k-points at which time reversal makes them meet, so it has no linear coefficient. Of such points the band comes nearest to the edge at the zone-boundary point k = (0.5, 0, 0.5), 15 meV higher, near which its branches part by 2αk, with α of 0.07 eV Å roughly along [3 0 −1], under 0.05 along [0 1 0], and next to nothing at right angles to both."]}, "run_times": {"this_property": ["r²SCAN+SOC single point with band energies (12 atoms, 4×4×4 k-mesh, with a search for the band edges over many further k-points): 23 s on 16 vCPUs (AMD EPYC)."]}}